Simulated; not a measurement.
{"formula": "BaHoIO6", "space_group": "P312", "property": "band gap", "method": {"name": "HSE06, without phonons or spin–orbit coupling, but for the values that name the coupling", "program": "our DFT code", "known_error": "In our tests on crystals other than halides to which it gave 4 to 6 eV, HSE06 missed 14 measured band gaps by 0.4 eV on average, nearly always too narrow, and 28 edges of absorption by as much, either way."}, "notes": ["Real 4f levels can lie within the gap, and absorb light below it.", "The remaining notes are on the crystal's structure and ground state.", "Ho is calculated as trivalent, with its 4f electrons held in the core, so their moment and levels are left out. Its PAW file is pslibrary's, regenerated with an added f projector that was set by agreement with VASP.", "The ground state's values with spin–orbit coupling are our DFT code's without it, plus the changes that VASP finds in r²SCAN, since our DFT code can't add it with our PAW files that hold 4f electrons in the core."], "structure": {"cell": {"a": 5.603, "c": 5.551}, "sites": [["Ba", "1a", 0, 0, 0], ["Ho", "1d", "1/3", "2/3", 0.5], ["I", "1f", "2/3", "1/3", 0.5], ["O", "6l", 0.4013, 0.047, 0.6947]], "relaxed_in": "r²SCAN", "starting_structure": "a calculated one from the Alexandria database"}, "values": {"band_gap_eV": 4.13, "gap_type": "direct", "valence_top_at": "Γ", "conduction_bottom_at": "Γ", "least_direct_gap_eV": 4.13, "band_gap_with_spin_orbit_eV": 4.12, "least_direct_gap_with_spin_orbit_eV": 4.12}, "ground_state": {"method": "r²SCAN", "program": "our DFT code", "energy_above_hull_meV_per_atom": 0, "band_gap_eV": 2.99, "band_gap_with_spin_orbit_eV": 2.98, "magnetic_order_without_4f_moments": "none"}, "notes_on_the_results": {"notes": ["The gap with spin–orbit coupling is HSE06's, less the 0.01 eV that the coupling takes from the gap in VASP's r²SCAN on this structure. That is only an estimate. The least direct gap with it is estimated in the same way. The coupling can't be added in our DFT code, since our PAW files with 4f electrons in the core are only scalar-relativistic."]}, "run_times": {"this_property": ["Our DFT code, HSE06 single point (9 atoms, 4×4×4 k-mesh): 34 s on 16 vCPUs (Intel Xeon)."]}}